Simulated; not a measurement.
{"formula": "RbSmS2", "space_group": "R-3m", "property": "effective masses", "method": {"name": "r²SCAN+rVV10 without spin–orbit coupling or phonons, as the bare bands' conductivity masses, averaged over each edge's carriers at 300 K", "program": "Our DFT code and BoltzTraP2 26.3.1", "known_error": "We have no test with 4f electrons in the core, and in our tests against HSE06 with spin–orbit coupling, r²SCAN's mean masses were 8% off for the electrons of 12 semiconductors and 13% off for the holes of nine, which were mostly too light."}, "notes": ["A carrier's mass is the harmonic mean over directions.", "The distance to the next band is the least at one k-point, among the states within 0.1 eV of the edge.", "Real 4f levels, which are left out, can lie within the gap, and then take the place of a band edge.", "Spin–orbit coupling splits a degenerate valence top, and can make the holes' density-of-states mass lighter.", "Coordinates of k are in the reciprocal axes of the conventional cell.", "The remaining notes are on the crystal's structure and ground state.", "Sm is calculated as trivalent, with its 4f electrons held in the core, so their moment and levels are left out. Its PAW file is pslibrary's, regenerated with an added f projector that was set by agreement with VASP.", "The gap in r²SCAN+rVV10 is usually too narrow, but the 4f levels that are left out, above all Pr's and Tb's, can really lie inside a wide gap, and make the real one narrower still."], "values": {"electron_mass_mₑ": 0.55, "electron_masses_by_direction_mₑ": {"in the ab plane": 0.5, "along c": 0.7}, "electron_density_of_states_mass_mₑ": 1.3, "effective_density_of_conduction_states_at_300_K_per_cm3": 3.9e+19, "conduction_bottom_at": "zone-boundary point k = (0, 0.5, 1)", "distance_to_the_next_conduction_band_eV": 2.58, "hole_mass_mₑ": 0.9, "hole_masses_by_direction_mₑ": {"in the ab plane": 0.65, "along c": 4.0}, "hole_density_of_states_mass_mₑ": 1.8, "effective_density_of_valence_states_at_300_K_per_cm3": 6e+19, "valence_top_at": "Γ", "distance_to_the_next_valence_band_eV": 0.0}, "structure": {"cell": {"a": 4.132, "c": 22.868}, "sites": [["Rb", "3a", 0, 0, 0], ["Sm", "3b", 0, 0, 0.5], ["S", "6c", 0, 0, 0.2326]], "relaxed_in": "r²SCAN+rVV10", "starting_structure": "a measured one from the Crystallography Open Database"}, "ground_state": {"method": "r²SCAN+rVV10", "program": "our DFT code", "energy_above_hull_meV_per_atom": 0, "magnetic_order_without_4f_moments": "none"}, "notes_on_the_results": {"notes": ["Two bands meet at the valence top."]}, "run_times": {"this_property": ["Our DFT code, r²SCAN+rVV10 single point with band energies, 6 runs (4 atoms, 100 k-points): from 5 s (bands at 58 k-points) to 11 s (bands at 257 k-points) on 4 vCPUs (AMD EPYC), summing to 51 s.", "BoltzTraP2, band interpolation and Boltzmann transport (4 atoms, 4 bands, 606 irreducible k-points): 35 s on 4 vCPUs (AMD EPYC).", "Together these used 5.7 vCPU-minutes."]}}